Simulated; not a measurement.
{"formula": "Pd5Au2In", "space_group": "I4/mmm", "property": "Mössbauer parameters", "of": {"nucleus": "197Au"}, "method": {"name": "r²SCAN", "program": "dft", "known_error": "Those of linear gold(I) were 11 to 38% too small, and those of square-planar gold(III) up to 1.9 mm/s off, most of all where the measured one is near zero."}, "notes": ["Spin–orbit coupling is left out, which can move the gradients at and beside Au and In. In our tests it moved some heavy elements' by next to nothing, and Bi's in Bi₂Se₃ by over half."], "values": {"sites": {"Au": {"isomer_shift_mm_per_s": null, "quadrupole_splitting_mm_per_s": 0.08, "Vzz_1e21_V_per_m2": 0.74, "asymmetry": 0, "Vzz_axis": "along c"}}}, "structure": {"cell": {"a": 4.023, "c": 15.865}, "sites": [["Pd", "2a", 0, 0, 0], ["Pd", "8g", 0, 0.5, 0.123], ["Au", "4e", 0, 0, 0.2502], ["In", "2b", 0, 0, 0.5]], "relaxed_in": "r²SCAN", "starting_structure": "a calculated one from the Alexandria database"}, "ground_state": {"method": "r²SCAN", "program": "dft", "energy_above_hull_meV_per_atom": 2, "magnetic_order": "none"}, "notes_on_the_results": {"notes": ["The parameters are for atoms at rest. Velocities are for the γ ray of 77.3 keV. The splitting has the sign of eQVzz, for the ground level's tabulated quadrupole moment Q of +547 mb (Stone, IAEA, INDC(NDS)-0833, 2021).", "At Au the isomer shift comes out as +0.45 mm/s.", "At Au, a coarser mesh of k-points changes the quadrupole splitting by 0.01 mm/s.", "By Löwdin's projections in the DFT code, Au's d orbitals hold 9.72 electrons, and dxy + dx²−y² − (dxz + dyz)/2 − dz² is −0.01, with z along the axis of Vzz. These counts move charge from anions to cations, so they compare only between sites with like neighbours, and to about 0.03 electron. A positive imbalance makes Vzz more positive, but uneven p orbitals, which aren't counted, often outweigh it.", "The isomer shift is against a source in Pt, from the density at the nucleus by a straight line that is fitted to the measured shifts of 12 sites. It misses those by nearly a fifth of their range, so the shift isn't given as a value."]}, "run_times": {"this_property": ["r²SCAN single point with electric field gradients (8 atoms, 3,087 k-points): 74 s on 4 vCPUs (Intel Xeon).", "r²SCAN single point with electric field gradients on a coarser k-mesh as a check (8 atoms, 1,600 k-points): 72 s on 4 vCPUs (Intel Xeon).", "r²SCAN single point (8 atoms, 800 k-points): 26 s on 4 vCPUs (AMD EPYC).", "Together these used 11 vCPU-minutes."]}}